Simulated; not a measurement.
{"formula": "CaZn(AsO4)(OH)", "space_group": "P2_12_12_1", "property": "piezoelectric response", "method": {"name": "r²SCAN, from the Berry phases and stresses of strained cells, the Born charges and the vibrations at Γ, at 0 K", "program": "dft", "known_error": "In our tests of r²SCAN on three crystals like wurtzite, d₃₃ was 2 to 20% from the measured one, and a soft crystal's coefficients, or those whose electrons' and atoms' parts largely cancel, can be much further off."}, "notes": ["The H nuclei's zero-point motion is left out, and can change the response greatly where a hydrogen bond is short or a group of atoms turns easily.", "The coefficients are the independent ones of one domain, in Voigt's notation, with x along a and y in the plane of a and b. e is for a held strain, and d for a free crystal. Both change sign in the inverted crystal.", "The remaining notes are on the crystal's structure and ground state.", "The gap in r²SCAN is typically 20 to 30% too narrow, by our tests."], "values": {"largest_longitudinal_e_C_per_m2": 0.1, "largest_longitudinal_d_pC_per_N": 1.1, "largest_shear_d_pC_per_N": 2.9, "size_of_hydrostatic_d_pC_per_N": 0.0, "largest_longitudinal_g_mV_m_per_N": 11.7, "largest_thickness_coupling_k2_percent": 0.1, "largest_shear_thickness_coupling_k2_percent": 0.3, "largest_clamped_film_e31f_C_per_m2": 0.14, "largest_harvesting_figure_GPa": 0.23, "e_C_per_m2": {"e14": -0.13, "e25": -0.02, "e36": -0.1}, "d_pC_per_N": {"d14": -2.9, "d25": -0.5, "d36": -2.3}, "elastic_constants_GPa": {"C11": 177, "C12": 56.7, "C13": 66.2, "C22": 141, "C23": 60.0, "C33": 191, "C44": 46.2, "C55": 42.0, "C66": 43.0}}, "structure": {"cell": {"a": 5.921, "b": 7.495, "c": 9.03}, "sites": [["Ca", "4a", 0.0239, 0.1308, 0.1718], ["Zn", "4a", 0.2423, 0.2643, 0.5062], ["H", "4a", 0.0215, -0.0061, 0.4796], ["As", "4a", 0.0172, 0.6239, 0.6766], ["O", "4a", 0.0082, 0.1078, 0.4271], ["O", "4a", 0.0108, 0.948, 0.9425], ["O", "4a", 0.0915, 0.7929, 0.5622], ["O", "4a", 0.2309, 0.1519, 0.7324], ["O", "4a", 0.2433, 0.6035, 0.791]], "relaxed_in": "r²SCAN", "starting_structure": "a measured one from the Crystallography Open Database"}, "ground_state": {"method": "r²SCAN", "program": "dft", "energy_above_hull_meV_per_atom": 0, "magnetic_order": "none"}, "notes_on_the_results": {"notes": ["The longitudinal e is largest in size along (x, y, z) = (0.58, 0.58, 0.58), at −0.10 C/m². Of that, +0.09 comes from the electrons with the atoms held, and −0.19 from the atoms' shifts, to which the vibration at 763 cm⁻¹ (84% O and 16% As, by kinetic energy) gives −0.10.", "A plate's most nearly longitudinal thickness vibration has a coupling k² of up to 0.1%, with the plate's normal along (x, y, z) = (0.58, 0.61, 0.54). Along it, the static permittivity with the cell held is 10.6, and the stiffness against stretching is 154 GPa. A shear thickness vibration's k² is up to 0.3%, with the normal along (x, y, z) = (0.73, 0.00, 0.69). Its motion is along (x, y, z) = (0.00, 1.00, 0.00), with an e of 0.12 C/m² in size and a stiffness at zero field of 44.5 GPa. The static permittivity along that normal is 10.7.", "In a film that its substrate holds in the plane, the transverse coefficient e₃₁,f, which is the charge on its faces for a stretch in the plane, is up to 0.14 C/m² in size, with the film's normal along (x, y, z) = (0.86, 0.40, 0.32). With that normal, e₃₁,f is +0.14 C/m² for a stretch along (x, y, z) = (−0.07, 0.71, −0.70), against −0.03 for one across that. Of the +0.14, −0.08 comes from the electrons with the atoms held, and +0.22 from the atoms' shifts, to which the vibration at 812 cm⁻¹ (91% O, by kinetic energy) gives +0.13. The harvesting figure e₃₁,f²/ε is up to 0.23 GPa, with the normal along (x, y, z) = (0.88, 0.38, 0.30), where the film's relative permittivity is 10.1.", "In size, the largest longitudinal d is 1.1 pC/N, along (x, y, z) = (0.58, 0.58, 0.58). The largest voltage coefficient g of a plate with electrodes on its faces, which is d over the free crystal's permittivity, both along its normal, is 11.7 mV m/N, along (x, y, z) = (0.59, 0.59, 0.56). The largest shear coefficient of any cut is 2.9 pC/N in size, with the field along a, and the shear in the plane normal to the field. The crystal isn't polar, so an equal pressure on all sides gives no polarisation."]}, "run_times": {"this_property": ["r²SCAN DFPT Γ-point phonons, permittivity and Born charges with their ground state (36 atoms, 24 k-points, further k-points of its own for the field's response): 1.9 min on 16 vCPUs (AMD EPYC).", "r²SCAN single point with Berry-phase polarisation (36 atoms, 60 k-points): 50 s on 4 vCPUs (Intel Xeon).", "r²SCAN single point with Berry-phase polarisation, 6 runs (36 atoms, 60 k-points): 10 to 15 s each on 16 vCPUs (AMD EPYC), summing to 70 s.", "Together these used 52 vCPU-minutes."]}}